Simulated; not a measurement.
{"material": "amorphous C₈₁H₁₉ at 2.482 g/cm³", "family": "covalent amorphous films", "design": {"base": "C", "second": "H", "second_percent": 19, "third": null, "third_percent": 0, "fourth": null, "fourth_percent": 0, "packing": 81}, "nominal_atomic_percent": {"C": 81.0, "H": 19.0}, "method": "One cell of this glass, which learned potentials quenched from the melt and DFT then relaxed. One cell's values scatter about the glass's. Springs hindered gas molecules from forming while it was hot, and where there is Si they also hinder any O from bonding to C or H. The density is an input. So fast a quench leaves far more dangling bonds than a real film has, and the composition may really crystallise or unmix. VASP then calculated the cells in r²SCAN+rVV10 at one k-point, without spin. A cell counts as relaxed if no force is over 0.15 eV/Å. A learned potential proposes how the ions follow a strain or a field, and directions in which it slides are pinned. That can leave one cell's modulus a fifth too high. The moduli are Voigt's averages, an upper bound. Neighbours are counted within 0.4 Å of the sum of their covalent radii but not across four-membered rings, and their means are over the atoms other than hydrogen. The mean bond length averages each kind of bond's median, and leaves out bonds to hydrogen. The formation energy is from the elements' crystals and molecules, whose runs had their own cutoff and k-meshes, with no correction. The electrons' responses are plain r²SCAN's. The spectrum is of independent electrons on a finer mesh, with the empty bands raised by HSE06's shift. The index is at 633 nm, from ε∞ in a finite field, with that spectrum's dispersion. A defect's absorption can pull a cell's index below √ε∞.", "check_against_measurements": {"summary": "Against measurements on deposited films, at their measured densities, this method's mean error, and its root-mean-square error in a change, were: Young's modulus 15% high and 31% (9 cases, and 4 with no value); index 31% high and 76% (10 cases, and 7 with no value); dielectric constant κ 4% low and 23% (13 cases, and 1 with no value). Over amorphous materials of all sorts, they were 1% high and 2% for 50 bond lengths, and 1% high and 13% for 53 coordination numbers. The index did no better than predicting no change. No formation energy or thermal conductivity was compared.", "properties": {"Young's modulus": {"bar": "missed, with an error in a change of 31%, against a bar of 22% and 143% for predicting no change", "least_change_taken_as_resolved": "37%"}, "dielectric constant κ": {"bar": "missed, with an error in a change of 23%, against a bar of 15% and 40% for predicting no change", "least_change_taken_as_resolved": "27%"}, "mean bond length": {"bar": "missed, with an error in a change of 2.7% among films, against a bar of 2% and 22% for predicting no change", "least_change_taken_as_resolved": "4%"}, "mean coordination number": {"bar": "missed, with an error in a change of 13% (15% among films), against a bar of 10% and 69% for predicting no change", "least_change_taken_as_resolved": "17%"}}, "failed": {"refractive index": "an error in a change of 76%, against a bar of 3.5% and 18% for predicting no change"}}, "atoms_in_the_cell": {"C": 93, "H": 22}, "density_g_per_cm3": 2.482, "youngs_modulus_gpa": 398.047, "mean_coordination": 3.484, "mean_bond_length_angstrom": 1.503, "formation_energy_ev_per_atom": 0.414, "pressure_gpa": 3.037, "bulk_modulus_gpa": 222.878, "shear_modulus_gpa": 165.53, "hse06_gap_between_levels_at_gamma_ev": 0.725, "failures": ["It gave no response to a field. Its gap in r²SCAN is under 0.25 eV, which is too narrow for a finite field."], "structure_from_the_learned_potential": {"cubic_cell_side_angstrom": 9.134, "positions_angstrom": {"C": [[1.099, 2.987, 8.776], [6.388, 1.729, 4.161], [6.183, 6.503, 4.864], [7.324, 2.92, 4.258], [7.24, 5.288, 8.282], [1.762, 7.101, 6.455], [4.761, 0.105, 4.306], [8.92, 4.669, 6.662], [0.941, 3.89, 6.314], [8.452, 4.655, 8.014], [3.41, 2.771, 5.785], [0.951, 8.51, 0.846], [9.063, 6.121, 1.297], [4.637, 2.292, 5.527], [1.653, 2.79, 2.275], [8.331, 1.527, 8.335], [5.373, 8.577, 2.141], [6.369, 8.18, 0.971], [8.904, 8.519, 1.756], [5.601, 1.296, 7.689], [8.161, 1.918, 5.049], [6.597, 5.175, 0.501], [3.426, 8.016, 7.78], [4.412, 7.457, 2.261], [6.809, 7.09, 3.68], [5.663, 8.108, 8.709], [1.339, 3.769, 4.977], [8.362, 0.571, 4.199], [1.642, 8.892, 3.379], [0.966, 4.852, 3.962], [2.178, 2.628, 0.721], [6.972, 5.989, 5.955], [1.389, 8.254, 5.845], [1.701, 3.303, 7.394], [3.734, 4.196, 1.51], [2.549, 1.2, 0.413], [0.043, 3.982, 0.037], [0.327, 0.425, 3.056], [1.029, 8.285, 8.551], [7.632, 9.045, 0.968], [3.959, 0.716, 0.428], [2.232, 8.769, 4.745], [2.184, 5.732, 4.316], [2.682, 5.177, 2.002], [4.005, 2.995, 8.315], [4.126, 8.344, 9.081], [2.056, 7.323, 7.922], [4.125, 2.111, 2.967], [8.23, 3.493, 1.153], [8.254, 6.626, 3.509], [7.319, 1.158, 1.809], [3.93, 6.42, 5.844], [4.715, 3.524, 2.387], [8.816, 7.049, 2.241], [6.467, 0.07, 7.765], [4.778, 0.938, 1.795], [8.892, 8.389, 7.78], [6.865, 9.118, 6.143], [2.718, 2.49, 3.342], [8.787, 5.608, 4.297], [4.349, 7.052, 7.086], [5.513, 6.918, 7.739], [6.879, 3.896, 1.107], [0.212, 8.958, 6.417], [6.018, 1.733, 1.591], [0.178, 4.686, 1.394], [1.288, 4.354, 2.383], [5.905, 3.086, 1.653], [6.822, 1.409, 5.641], [4.603, 1.624, 8.505], [7.824, 0.182, 8.493], [2.277, 6.02, 8.667], [3.716, 7.284, 1.045], [3.577, 8.807, 4.669], [8.21, 8.738, 5.457], [2.46, 2.912, 4.646], [1.388, 0.587, 9.026], [2.841, 6.233, 0.877], [6.105, 8.624, 3.445], [8.224, 5.391, 5.639], [3.357, 3.434, 0.438], [3.043, 5.821, 3.278], [0.462, 1.666, 8.642], [2.584, 6.257, 5.604], [4.192, 6.646, 3.382], [5.836, 2.17, 6.47], [4.828, 6.475, 4.725], [8.449, 2.173, 1.795], [7.067, 0.653, 3.385], [0.443, 1.833, 2.417], [4.923, 1.663, 4.211], [6.561, 6.019, 7.307], [3.007, 3.028, 7.148]], "H": [[6.056, 8.532, 5.734], [1.547, 7.837, 3.108], [8.976, 2.228, 5.668], [6.357, 6.562, 2.838], [6.177, 3.175, 6.755], [0.459, 0.867, 6.536], [1.374, 5.448, 8.666], [7.08, 5.896, 1.158], [7.711, 3.393, 3.375], [4.996, 4.118, 3.265], [5.533, 5.398, 0.466], [2.986, 5.439, 8.07], [6.654, 7.194, 1.252], [8.277, 7.702, 5.209], [0.017, 6.496, 0.292], [6.901, 3.675, 4.909], [1.833, 8.174, 1.344], [7.679, 2.363, 8.144], [3.295, 8.916, 7.173], [8.473, 7.393, 7.623], [4.802, 3.696, 8.063], [2.418, 0.152, 2.729]]}}, "structure_relaxed_by_dft": {"cubic_cell_side_angstrom": 9.134, "positions_angstrom": {"C": [[1.081, 2.98, 8.775], [6.402, 1.743, 4.171], [6.175, 6.496, 4.87], [7.342, 2.929, 4.271], [7.245, 5.297, 8.293], [1.748, 7.092, 6.445], [4.769, 0.122, 4.313], [8.936, 4.685, 6.675], [0.953, 3.896, 6.323], [8.456, 4.663, 8.026], [3.417, 2.772, 5.803], [0.939, 8.532, 0.839], [9.066, 6.119, 1.306], [4.647, 2.295, 5.547], [1.648, 2.793, 2.276], [8.316, 1.53, 8.327], [5.366, 8.595, 2.139], [6.359, 8.198, 0.969], [8.899, 8.518, 1.758], [5.624, 1.285, 7.689], [8.188, 1.915, 5.048], [6.58, 5.186, 0.5], [3.415, 7.999, 7.773], [4.416, 7.46, 2.259], [6.791, 7.093, 3.69], [5.656, 8.105, 8.701], [1.339, 3.765, 4.989], [8.374, 0.571, 4.193], [1.657, 8.883, 3.339], [0.963, 4.853, 3.969], [2.159, 2.662, 0.717], [6.972, 5.979, 5.961], [1.392, 8.241, 5.825], [1.705, 3.293, 7.414], [3.738, 4.223, 1.521], [2.556, 1.221, 0.384], [0.033, 3.973, 0.039], [0.327, 0.414, 3.035], [1.027, 8.282, 8.54], [7.632, 9.05, 0.962], [3.941, 0.731, 0.39], [2.23, 8.742, 4.706], [2.169, 5.732, 4.314], [2.662, 5.156, 2.019], [4.037, 2.988, 8.342], [4.12, 8.343, 9.069], [2.038, 7.315, 7.917], [4.141, 2.116, 2.966], [8.244, 3.504, 1.164], [8.234, 6.614, 3.509], [7.328, 1.164, 1.82], [3.928, 6.335, 5.86], [4.729, 3.569, 2.394], [8.799, 7.043, 2.244], [6.475, 0.052, 7.751], [4.784, 0.986, 1.824], [8.894, 8.386, 7.772], [6.867, 9.108, 6.134], [2.718, 2.487, 3.346], [8.771, 5.597, 4.299], [4.339, 7.021, 7.089], [5.507, 6.908, 7.744], [6.882, 3.92, 1.137], [0.222, 8.959, 6.41], [6.022, 1.749, 1.618], [0.159, 4.677, 1.408], [1.274, 4.35, 2.401], [5.921, 3.113, 1.688], [6.841, 1.414, 5.638], [4.614, 1.612, 8.491], [7.824, 0.178, 8.489], [2.275, 6.004, 8.656], [3.723, 7.277, 1.039], [3.569, 8.83, 4.66], [8.217, 8.73, 5.446], [2.462, 2.913, 4.651], [1.356, 0.575, 9.047], [2.859, 6.209, 0.864], [6.096, 8.646, 3.446], [8.226, 5.39, 5.646], [3.356, 3.445, 0.452], [3.028, 5.826, 3.281], [0.449, 1.659, 8.634], [2.587, 6.236, 5.618], [4.189, 6.641, 3.388], [5.859, 2.178, 6.482], [4.814, 6.431, 4.723], [8.447, 2.182, 1.806], [7.075, 0.665, 3.381], [0.446, 1.826, 2.412], [4.932, 1.672, 4.219], [6.564, 6.018, 7.31], [3.013, 3.024, 7.178]], "H": [[6.049, 8.521, 5.731], [1.566, 7.828, 3.051], [9.013, 2.212, 5.657], [6.29, 6.577, 2.852], [6.196, 3.184, 6.774], [0.454, 0.872, 6.54], [1.376, 5.415, 8.666], [7.04, 5.921, 1.159], [7.723, 3.44, 3.404], [5.017, 4.158, 3.277], [5.508, 5.387, 0.447], [2.976, 5.435, 8.038], [6.658, 7.216, 1.267], [8.278, 7.688, 5.204], [0.072, 6.492, 0.305], [6.914, 3.67, 4.941], [1.83, 8.192, 1.321], [7.672, 2.363, 8.094], [3.286, 8.904, 7.169], [8.474, 7.388, 7.621], [4.831, 3.699, 8.08], [2.42, 0.184, 2.696]]}}, "run_times": ["melt and quenches on learned NEPs in LAMMPS, and an anneal on PET-MAD-S 1.6, 6 runs (115 to 116 atoms): 3,745 to 4,120 s each on 4 vCPUs (Intel Xeon).", "r²SCAN+rVV10 relaxation in VASP, 6 runs (115 to 116 atoms): 248 to 617 s each on 16 vCPUs (AMD EPYC, Intel Xeon).", "a step, with no result, 4 runs: 31 to 1,922 s each on 16 vCPUs (AMD EPYC, Intel Xeon).", "r²SCAN+rVV10 elastic constants in VASP, 6 runs (115 to 116 atoms): 411 to 859 s each on 16 vCPUs (AMD EPYC, Intel Xeon).", "HSE06 levels in VASP, 4 runs (115 to 116 atoms): 72 to 111 s each on 16 vCPUs (AMD EPYC, Intel Xeon).", "r²SCAN optical spectrum in VASP, 4 runs (115 to 116 atoms): 190 to 361 s each on 16 vCPUs (AMD EPYC, Intel Xeon)."]}